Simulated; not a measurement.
{"what": "The least recoil energy that knocks O off a surface, as in sputtering and in the ion step of plasma atomic layer etching", "surface": "chlorinated rutile TiO₂(110), with 2.6 terminal Cl and 2.6 bridging Cl per nm²", "kick": "It's given to the O atom, along the outward normal.", "series": "Other records change the material, its ending, the modifier, its coverage, the kicked atoms or the angle.", "method": "Born–Oppenheimer molecular dynamics in plane-wave PAW DFT, with r²SCAN in VASP, a cutoff of 400 eV and no dipole correction. It has Γ alone, Gaussian smearing of 0.08 eV, whose free energy it follows, and the PAW files Cl, H, O and Ti_pv.", "search": "The kicked atoms are given one common velocity, and the rest start still, at 0 K. Velocity Verlet moves them on VASP's forces, with no thermostat and a time step that keeps each move under about 0.1 Å. As bonds stretch, the electrons are solved again from spin-polarised starts, and a lower state is taken. A trial near the threshold then goes back to about where that state became the lower. The energy that it still gains is added to the outward motion of the kicked atoms and their ligands. A trial ends once the leading atom has turned back, or has come clear, with whatever it carries, by 2.5 Å more than the covalent radii's sum and at least 4 Å, or by 0.8 Å less once it's over the whole slab and pulled by under 0.2 eV/Å. One that does neither in 1.6 ps or 700 steps, or that nears the slab's next image, counts as not leaving. One that is clear counts as leaving if it has energy to spare. That is its kinetic energy along the normal, less the binding that remains and the numerical drift of the total energy, of which a hot molecule, or one with atoms that weren't kicked, is charged only its rise's share. The binding comes from the slab and the fragment calculated apart, each neutral and as it stands. Kicks are tried until one that takes it off and one that doesn't lie within 6%. That assumes that a stronger kick never does less, which can fail where the atom runs into others or can take them with it. Where that seemed likely, a weaker kick was tried too.", "limits": "This is one site and one direction, and counts only the first flight. What leaves is taken to be neutral, and the electrons stay in their lowest state that was found. Their total spin is free to change, which a real flight may be too quick for, and would then cost more. There are no vibrations, which would spread the threshold, and no spin–orbit coupling, which would lower it for a heavy open-shell atom. It isn't the ion energy at which sputtering begins, since an ion passes on only part of its energy, and that has to be turned outwards.", "check_against_measurements": "Three thresholds in r²SCAN were checked against electron-beam damage. A threshold's largest part is the energy to free an atom, which was checked by 24 elements' cohesive energies, without zero-point or spin–orbit terms. In r²SCAN those are a mean of 0.36 eV (6%) off, and the differences between elements 0.51 eV (25%), of which 94% have the right sign. The three thresholds meet the marks that were set beforehand, and those differences miss theirs, of 20%. Neither check has a surface of this sort, so it's unchecked.", "slab": "Ti₃₆Cl₆H₁₂O₇₅, over 115 Å². The slab was cut from the bulk crystal, with 3 trilayers, of which the lowest is held. Some of the top layer's O were each exchanged for two Cl, at places that were sought with the learned potential PET-MAD and ranked in r²SCAN+rVV10. Its back has split water, which stands in for the crystal below. Binding on this face swings with the number of layers. On the bare slab, split water is bound about 0.1 eV (8%) more strongly than the mean for six and seven layers, and NH₃ within 2% of it. The slab's lowest empty level lies in its lower half, about 0.2 eV inside the upper half's gap. Its Cl are crowded, as close as about 3 Å, so taking one off also releases strain. Its lattice is r²SCAN+rVV10's, from our DFT code. Its free atoms were relaxed in r²SCAN in VASP, to a largest force of 0.03 eV/Å.", "threshold_in_r²SCAN": {"eV": 8.29, "between_eV": [8.135, 8.582], "found": "where the spare energy vanishes, by interpolation", "the_O_leaves_just_above_it_as": "O", "ratio_to_the_frozen_removal_energy": 1.05}, "the_kicked_atoms": {"about": "In r²SCAN, before the kick. Bonds are judged by distance, up to 1.25 times the covalent radii's sum, but none is counted between a compound's cations, and only one for an H on a non-metal. Bader's charges scatter by about 0.1 e between like atoms.", "kicked_mass_Da": 16.0, "depth_of_the_O_under_the_highest_atom_Å": 1.26, "bonds_to_the_rest_Å": {"O–Ti": [1.8, 1.81]}, "Bader_charges_e": {"the_kicked_O": -0.95, "mean_of_the_atoms_that_hold_it": {"Ti": 2.24}}, "the_slab's_gap_on_these_k_points_eV": 2.15}, "frozen_removal_energy": {"about": "The energy to take the kicked atoms far away with every atom frozen, theirs and the slab's, as single points on the r²SCAN structure. The slab and the free atoms are each neutral, and each the lowest that a few starting spins led to. The other methods start from r²SCAN's electronic states, and only rVV10 has long-range dispersion. Nothing relaxes, so it's more than a desorption energy.", "eV": {"r²SCAN": 7.87, "r²SCAN+rVV10": 7.98, "PBEsol": 8.31, "RPBE": 7.29, "HSE06": 7.58}, "the_methods": "agree that it costs energy", "spread_eV": 1.02, "spread_%_of_r²SCAN's": 13.0, "moments_in_r²SCAN_μB": {"free O": 2, "the slab that is left": 0.03}}, "trials_in_r²SCAN": [{"kick_eV": 8.135, "outcome": "O comes clear, but would fall back", "after_fs": 97, "steps_calculated": 48, "highest_rise_Å": 2.73, "kinetic_energy_along_the_normal_eV": 0.03, "binding_that_remains_eV": 0.12, "spare_eV": -0.16, "gained_by_changes_of_spin_state_eV": 0.01, "drift_of_the_total_energy_%_of_the_kick": 0.8}, {"kick_eV": 8.582, "outcome": "O leaves", "after_fs": 62, "steps_calculated": 38, "highest_rise_Å": 2.82, "kinetic_energy_along_the_normal_eV": 0.47, "binding_that_remains_eV": 0.13, "spare_eV": 0.29, "gained_by_changes_of_spin_state_eV": 0.01, "drift_of_the_total_energy_%_of_the_kick": 0.5}, {"kick_eV": 11.32, "outcome": "O leaves", "after_fs": 37, "steps_calculated": 38, "highest_rise_Å": 2.94, "kinetic_energy_along_the_normal_eV": 3.33, "binding_that_remains_eV": 0.13, "spare_eV": 3.15, "gained_by_changes_of_spin_state_eV": 0.02, "drift_of_the_total_energy_%_of_the_kick": 0.4}], "the_slowest_flight_that_left": {"about": "In r²SCAN, after the kick of 8.582 eV. The rise, the kinetic energy and the pull are along the normal, for the centre of mass of the kicked atoms with any ligands that hung on them, less any that have broken away. Their moment is that within the PAW spheres, which hold only part of it.", "columns": ["fs", "rise_Å", "kinetic_energy_eV", "the_cell's_potential_energy_eV", "pull_back_eV_per_Å", "moment_μB"], "rows": [[5.53, 0.53, 6.39, 2.2, 6.42, 0.0], [12.59, 1.06, 3.35, 5.09, 3.34, 0.84], [22.21, 1.58, 1.8, 6.57, 2.43, 1.02], [33.07, 2.02, 0.99, 7.38, 1.37, 1.23], [50.27, 2.53, 0.55, 7.65, 0.47, 1.42]], "hardest_pull_eV_per_Å": 6.62, "at_a_rise_of_Å": 0.71, "as_O_comes_clear": {"angle_from_the_normal_deg": 11, "kinetic_energy_of_its_sideways_motion_eV": 0.02, "kinetic_energy_of_the_slab_eV": 0.55, "largest_move_of_an_atom_of_the_slab_Å": 0.26}}, "least_energy_of_a_particle_that_could_give_the_kick": {"about": "By the kinematics of one elastic head-on collision, from the r²SCAN threshold. They hold only for one direct hit from behind the atom, as by an electron that has crossed a thin foil, and aren't thresholds for a plasma's ions.", "an_ion_eV": {"He": 12.9, "Ne": 8.4, "Ar": 10.1, "Kr": 15.4, "Xe": 21.4}, "an_electron_keV": 57.2}, "tests_of_the_method": {"The frozen removal energy in r²SCAN on a shifted 2×2 mesh": {"eV": 7.91, "difference_eV": 0.04, "difference_%": 0.5}}, "structure": {"about": "In Å, with atoms counted from 0.", "cell": [[10.972, 0.0, 0.0], [3.312, 10.46, 0.0], [0.0, 0.0, 25.3]], "symbols": ["O", "O", "O", "O", "O", "O", "H", "H", "H", "H", "H", "H", "H", "H", "H", "H", "H", "H", "O", "O", "O", "O", "O", "O", "Ti", "Ti", "Ti", "Ti", "Ti", "Ti", "Ti", "Ti", "Ti", "Ti", "Ti", "Ti", "O", "O", "O", "O", "O", "O", "O", "O", "O", "O", "O", "O", "O", "O", "O", "O", "O", "O", "O", "O", "O", "O", "O", "O", "Ti", "Ti", "Ti", "Ti", "Ti", "Ti", "Ti", "Ti", "Ti", "Ti", "Ti", "Ti", "O", "O", "O", "O", "O", "O", "O", "O", "O", "O", "O", "O", "O", "O", "O", "O", "O", "O", "O", "O", "O", "O", "O", "O", "Ti", "Ti", "Ti", "Ti", "Ti", "Ti", "Ti", "Ti", "Ti", "Ti", "Ti", "Ti", "O", "O", "O", "O", "O", "O", "O", "O", "O", "O", "O", "O", "O", "Cl", "O", "O", "Cl", "Cl", "Cl", "Cl", "Cl"], "positions": [[9.626, 6.812, 2.391], [3.415, 10.298, 2.391], [4.865, 3.325, 2.391], [2.484, 1.582, 2.391], [7.245, 5.068, 2.391], [12.007, 8.555, 2.391], [0.694, 0.504, 2.0], [5.455, 3.991, 2.0], [10.216, 7.477, 2.0], [3.074, 2.247, 2.0], [7.836, 5.734, 2.0], [12.597, 9.221, 2.0], [7.132, 10.228, 2.433], [8.581, 3.255, 2.433], [2.371, 6.741, 2.433], [10.962, 4.998, 2.433], [4.751, 8.485, 2.433], [6.2, 1.511, 2.433], [7.608, 9.588, 3.001], [9.057, 2.615, 3.001], [2.846, 6.102, 3.001], [11.438, 4.358, 3.001], [5.227, 7.845, 3.001], [6.676, 0.872, 3.001], [0.0, 0.0, 4.27], [4.761, 3.487, 4.27], [9.523, 6.973, 4.27], [2.381, 1.743, 4.27], [7.142, 5.23, 4.27], [11.903, 8.717, 4.27], [10.247, 3.487, 4.27], [4.037, 6.974, 4.27], [5.486, 0.0, 4.27], [6.417, 8.717, 4.27], [7.867, 1.743, 4.27], [1.656, 5.23, 4.27], [11.413, 1.895, 4.27], [5.202, 5.382, 4.27], [9.964, 8.869, 4.27], [2.822, 3.639, 4.27], [7.583, 7.125, 4.27], [9.032, 0.152, 4.27], [4.321, 1.591, 4.27], [9.082, 5.078, 4.27], [2.871, 8.565, 4.27], [5.252, 10.308, 4.27], [6.701, 3.335, 4.27], [11.463, 6.821, 4.27], [7.608, 9.588, 5.538], [9.057, 2.615, 5.538], [2.846, 6.102, 5.538], [11.438, 4.358, 5.538], [5.227, 7.845, 5.538], [6.676, 0.872, 5.538], [0.037, 0.007, 6.277], [4.76, 3.455, 6.31], [9.544, 6.97, 6.293], [2.417, 1.747, 6.315], [7.16, 5.219, 6.287], [11.907, 8.702, 6.282], [7.609, 9.595, 7.537], [9.072, 2.627, 7.554], [2.869, 6.096, 7.565], [11.47, 4.344, 7.608], [5.238, 7.833, 7.67], [6.703, 0.842, 7.568], [1.295, 0.929, 7.512], [5.915, 4.305, 7.463], [10.671, 7.771, 7.604], [3.605, 2.62, 7.757], [8.358, 6.117, 7.507], [13.114, 9.579, 7.374], [4.766, 1.011, 7.586], [9.505, 4.491, 7.552], [3.297, 7.994, 7.543], [5.684, 9.732, 7.557], [7.138, 2.75, 7.557], [11.899, 6.248, 7.549], [10.999, 2.451, 7.555], [4.805, 5.948, 7.545], [9.565, 9.435, 7.554], [2.42, 4.202, 7.563], [7.179, 7.688, 7.551], [8.631, 0.71, 7.536], [14.27, 10.436, 8.798], [4.804, 3.505, 8.871], [9.535, 6.96, 8.833], [2.384, 1.718, 8.88], [7.171, 5.213, 8.798], [11.928, 8.731, 8.816], [7.608, 9.567, 9.526], [9.062, 2.588, 9.584], [2.859, 6.111, 9.523], [11.455, 4.364, 9.523], [5.22, 7.842, 9.57], [6.72, 0.869, 9.594], [3.331, 10.447, 10.576], [4.776, 3.529, 11.076], [9.548, 6.964, 11.117], [2.381, 1.718, 11.083], [7.172, 5.219, 10.578], [11.885, 8.739, 10.61], [10.393, 3.569, 10.892], [3.935, 6.906, 10.862], [8.687, 10.411, 10.903], [6.479, 8.724, 10.845], [7.886, 1.755, 10.721], [1.69, 5.233, 10.981], [11.403, 1.856, 10.86], [5.27, 5.404, 10.845], [9.991, 8.864, 10.876], [2.848, 3.596, 10.902], [7.584, 7.082, 10.881], [9.056, 0.137, 10.943], [4.346, 1.606, 10.914], [9.084, 5.079, 10.884], [2.851, 8.587, 10.942], [5.214, 10.268, 10.858], [6.749, 3.345, 10.893], [11.482, 6.874, 10.918], [7.586, 9.565, 12.032], [9.109, 2.652, 12.684], [2.871, 6.082, 12.065], [11.474, 4.37, 12.069], [5.243, 7.827, 12.707], [6.675, 0.78, 12.687], [2.253, 1.603, 13.291], [4.877, 3.686, 13.286], [9.501, 6.987, 13.329]], "held_atoms": [0, 1, 2, 3, 4, 5, 6, 7, 8, 9, 10, 11, 12, 13, 14, 15, 16, 17, 18, 19, 20, 21, 22, 23, 24, 25, 26, 27, 28, 29, 30, 31, 32, 33, 34, 35, 36, 37, 38, 39, 40, 41, 42, 43, 44, 45, 46, 47, 48, 49, 50, 51, 52, 53], "kicked_atoms": [122], "direction_of_the_kick": [0, 0, 1], "moves_of_over_0.2_Å_by_the_end_of_the_trial_at_8.582_eV": {"O 111": [0.02, 0.07, 0.22], "O 119": [0.07, 0.02, 0.25], "O 122": [-0.19, -0.08, 2.82]}}, "run_times": ["r²SCAN relaxation in VASP (129 atoms): 943 s on 32 vCPUs (AMD EPYC).", "single point in VASP (r²SCAN), 7 runs (128 to 129 atoms): 117 to 2,847 s each on 32 vCPUs (AMD EPYC, Intel Xeon).", "single points of a free atom or molecule in VASP, in several spin states (r²SCAN) (1 atoms): 37 s on 16 vCPUs (AMD EPYC).", "a leg of a r²SCAN trajectory in VASP, 11 runs (129 atoms): 1,012 to 7,200 s each on 32 vCPUs (AMD EPYC, Intel Xeon).", "single points in VASP (r²SCAN, r²SCAN+rVV10, PBEsol, RPBE), 2 runs (128 to 129 atoms): 208 to 600 s each on 32 vCPUs (AMD EPYC).", "single points of a free atom or molecule in VASP, in several spin states (r²SCAN, r²SCAN+rVV10, PBEsol, RPBE) (1 atoms): 45 s on 16 vCPUs (AMD EPYC).", "r²SCAN single point in VASP, with Bader's charges by critic2 (129 atoms): 207 s on 32 vCPUs (AMD EPYC).", "single points in VASP (r²SCAN, HSE06), 2 runs (128 to 129 atoms): 1,252 to 2,875 s each on 32 vCPUs (AMD EPYC, Intel Xeon).", "single points of a free atom or molecule in VASP, in several spin states (r²SCAN, HSE06) (1 atoms): 55 s on 16 vCPUs (AMD EPYC)."]}